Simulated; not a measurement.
{"material": "amorphous Sn₀.₈Lu₀.₂O₁.₉ on 4H-SiC", "family": "amorphous insulators on GaN and silicon carbide", "design": {"channel": "4H-SiC", "host": "Sn", "guest": "Lu", "share": 0.2, "nitrogen": 0}, "what": "one cell of amorphous Sn₀.₈Lu₀.₂O₁.₉", "formula": "Lu8Sn32O76", "method": "Quenched from the melt with the learned potential PET-MAD, which also gave the vibrations, and relaxed with its cell in r²SCAN (our DFT code). The gap with vibrations is from one snapshot, so its difference from the gap at rest is noisy. A gap is at Γ. It passes over one filled level for every 20 anions, and up to as many empty ones that are spread over fewer than ten atoms. The optical permittivity is from r²SCAN in VASP.", "check_against_measurements": {"summary": "Barriers for holes were compared with 18 photoemission values from three groups, mostly of simple oxides on GaN. A change of insulator within one group's values was 0.63 eV off, against 1.03 eV for predicting no change, but among the metal oxides alone it was hardly better than predicting no change. Barriers for electrons failed the same check (1.6 eV off, no better than no change), and oxynitrides, the interface's own dipole and the other properties are unchecked.", "properties": {"barrier for holes": {"bar": "missed, with an error in a change of 0.63 eV, where 0.5 was allowed and predicting no change gives 1.03", "least_change_taken_as_resolved": "0.65 eV"}}, "failed": {"barrier for electrons": "an error in a change of 1.63 eV, against a bar of 0.50 and 1.60 for predicting no change"}}, "known_limit": "Against 12 measured cases on GaN and SiC, ten of this method's conduction edges were within about 0.8 eV, as often high as low. MgO's was about 3 eV too low, and that of an oxide of Al and Ti 1.5 eV too high. So a change in the barrier for electrons between insulators was no better than predicting none.", "caveats": ["By our own rule, a cell is partly crystallised if its cations' strongest Bragg peak is over half a perfect crystal's. Glassy ones have 0.15 to 0.4 of it, and some lie between.", "The hybrid's gaps of these glasses can miss those of real films by about 2 eV either way. Silica's is 9.9 eV against a measured 8.9 (Afanas'ev and Stesmans, 2000), and MgO's barriers on GaN are 2.3 eV for holes and 0.1 for electrons, against a measured 1.2 and 2.8 (Supardan and colleagues, 2019)."], "quench_ps": 14.7, "partly_crystallised": false, "density_g_cm3": 6.615, "optical_permittivity_zz": 3.846, "gap_ev": {"r2scan": 1.825, "hse06": 2.871, "dielectric_dependent_pbe0": 3.699, "dielectric_dependent_pbe0_with_vibrations": 3.511}, "cations": {"Lu": {"anions_around": 6.0, "median_bond_angstrom": 2.229}, "Sn": {"anions_around": 5.75, "median_bond_angstrom": 2.061}}, "largest_force_left_ev_angstrom": 0.039, "structure_from_learned_potential": {"lattice_angstrom": [[11.746, 0.0, 0.0], [0.0, 11.746, 0.0], [0.0, 0.0, 11.746]], "sites_fractional": [["O", 0.1453, 0.9518, 0.3357], ["O", 0.8203, 0.1791, 0.1002], ["O", 0.4575, 0.5801, 0.5959], ["O", 0.1502, 0.1518, 0.4249], ["O", 0.7802, 0.9034, 0.0886], ["O", 0.0421, 0.6754, 0.6578], ["O", 0.2975, 0.5928, 0.4217], ["Sn", 0.1719, 0.6055, 0.2986], ["O", 0.5604, 0.3763, 0.6754], ["O", 0.6052, 0.0374, 0.298], ["O", 0.7187, 0.9685, 0.5141], ["O", 0.7911, 0.7943, 0.8828], ["O", 0.6969, 0.811, 0.3078], ["O", 0.1329, 0.8667, 0.7171], ["Sn", 0.0754, 0.5189, 0.5722], ["O", 0.1736, 0.4159, 0.9989], ["Sn", 0.6372, 0.647, 0.2443], ["Sn", 0.4125, 0.7223, 0.4846], ["O", 0.1715, 0.3941, 0.4996], ["O", 0.2986, 0.2477, 0.8492], ["O", 0.5464, 0.5126, 0.1893], ["Sn", 0.3381, 0.4622, 0.541], ["Sn", 0.7043, 0.7987, 0.4768], ["Sn", 0.9933, 0.8289, 0.6086], ["Sn", 0.383, 0.7407, 0.1903], ["O", 0.747, 0.6255, 0.1153], ["Sn", 0.7984, 0.952, 0.8488], ["O", 0.8472, 0.4719, 0.2791], ["O", 0.7298, 0.3681, 0.0848], ["Lu", 0.1063, 0.0732, 0.8895], ["Sn", 0.2927, 0.9353, 0.6869], ["Sn", 0.91, 0.5596, 0.1393], ["O", 0.7005, 0.0759, 0.916], ["O", 0.0769, 0.4982, 0.2104], ["O", 0.3408, 0.9125, 0.1404], ["O", 0.9068, 0.5087, 0.5342], ["Lu", 0.7465, 0.6347, 0.9237], ["O", 0.855, 0.0326, 0.2911], ["O", 0.3376, 0.3091, 0.6253], ["O", 0.0587, 0.1473, 0.71], ["Sn", 0.9215, 0.0852, 0.6278], ["O", 0.5129, 0.1445, 0.762], ["Lu", 0.3968, 0.4183, 0.2535], ["O", 0.9309, 0.0298, 0.9383], ["O", 0.941, 0.6832, 0.2529], ["Lu", 0.1795, 0.226, 0.5858], ["O", 0.923, 0.5881, 0.9722], ["O", 0.1649, 0.6076, 0.8677], ["O", 0.0167, 0.4365, 0.7111], ["Sn", 0.559, 0.532, 0.7527], ["Sn", 0.2872, 0.2729, 0.0154], ["Sn", 0.8277, 0.3109, 0.2154], ["Lu", 0.7636, 0.2518, 0.9401], ["O", 0.1589, 0.9131, 0.0007], ["O", 0.6035, 0.1594, 0.512], ["O", 0.5674, 0.6867, 0.8249], ["O", 0.0403, 0.0277, 0.1732], ["Sn", 0.5687, 0.4009, 0.0554], ["O", 0.8634, 0.3634, 0.8441], ["O", 0.2289, 0.5499, 0.6469], ["Sn", 0.4774, 0.1271, 0.2033], ["Sn", 0.2835, 0.0142, 0.4129], ["O", 0.9456, 0.3855, 0.0796], ["O", 0.3412, 0.7927, 0.7994], ["O", 0.4625, 0.9499, 0.6553], ["O", 0.3909, 0.1364, 0.0427], ["Sn", 0.6432, 0.9119, 0.182], ["Lu", 0.617, 0.3384, 0.493], ["O", 0.4062, 0.4743, 0.8182], ["O", 0.7353, 0.556, 0.7362], ["O", 0.2737, 0.06, 0.5765], ["O", 0.9082, 0.933, 0.714], ["O", 0.5174, 0.2886, 0.1945], ["Sn", 0.0124, 0.083, 0.3557], ["O", 0.3731, 0.8691, 0.3921], ["Lu", 0.3069, 0.5493, 0.9659], ["O", 0.0646, 0.6214, 0.4302], ["Sn", 0.8859, 0.028, 0.1092], ["O", 0.5515, 0.7727, 0.1401], ["O", 0.6655, 0.9221, 0.7362], ["Sn", 0.8866, 0.607, 0.397], ["O", 0.8911, 0.1529, 0.4738], ["O", 0.3978, 0.4061, 0.0434], ["O", 0.8673, 0.7567, 0.5071], ["O", 0.0064, 0.9719, 0.5171], ["O", 0.1285, 0.1971, 0.02], ["Sn", 0.4334, 0.3048, 0.7675], ["O", 0.2901, 0.7818, 0.5918], ["O", 0.3666, 0.126, 0.3238], ["Sn", 0.3266, 0.8808, 0.957], ["O", 0.2542, 0.3057, 0.1903], ["Sn", 0.6202, 0.0621, 0.6488], ["O", 0.3497, 0.7211, 0.0197], ["O", 0.2743, 0.0086, 0.8409], ["O", 0.2039, 0.7554, 0.226], ["O", 0.4489, 0.3977, 0.4263], ["O", 0.7197, 0.2624, 0.3394], ["Sn", 0.2027, 0.6978, 0.73], ["Sn", 0.733, 0.1013, 0.399], ["Sn", 0.1665, 0.9122, 0.1709], ["Sn", 0.5291, 0.0927, 0.9315], ["O", 0.7109, 0.6227, 0.405], ["Lu", 0.0279, 0.4648, 0.8958], ["O", 0.4871, 0.9252, 0.9043], ["O", 0.9869, 0.2444, 0.2628], ["O", 0.5662, 0.0341, 0.0921], ["O", 0.3105, 0.5729, 0.1897], ["O", 0.5646, 0.7714, 0.5665], ["O", 0.7661, 0.3327, 0.5804], ["Sn", 0.5261, 0.8273, 0.7541], ["Sn", 0.8406, 0.4302, 0.6861], ["O", 0.4827, 0.6855, 0.3286], ["O", 0.5717, 0.2658, 0.9368], ["Sn", 0.0912, 0.3316, 0.1513], ["O", 0.6154, 0.4982, 0.9232], ["O", 0.7775, 0.1181, 0.7117]]}, "structure_after_r2scan": {"lattice_angstrom": [[11.771, -0.032, 0.018], [-0.032, 11.825, -0.166], [0.018, -0.166, 11.571]], "sites_fractional": [["O", 0.1426, 0.9494, 0.3378], ["O", 0.8175, 0.1789, 0.0977], ["O", 0.4552, 0.5813, 0.5985], ["O", 0.1509, 0.1516, 0.427], ["O", 0.7767, 0.9111, 0.0778], ["O", 0.041, 0.6793, 0.6624], ["O", 0.2989, 0.5868, 0.4174], ["Sn", 0.1717, 0.607, 0.2961], ["O", 0.5621, 0.3757, 0.6762], ["O", 0.6051, 0.0386, 0.2998], ["O", 0.7214, 0.9695, 0.5152], ["O", 0.8024, 0.7834, 0.875], ["O", 0.6995, 0.8157, 0.3044], ["O", 0.1328, 0.8717, 0.7238], ["Sn", 0.0756, 0.5204, 0.5717], ["O", 0.1743, 0.4133, 0.9979], ["Sn", 0.6368, 0.6514, 0.2416], ["Sn", 0.4116, 0.7176, 0.4856], ["O", 0.1714, 0.3929, 0.5023], ["O", 0.2999, 0.2463, 0.8455], ["O", 0.5491, 0.5133, 0.1901], ["Sn", 0.3362, 0.4615, 0.5435], ["Sn", 0.7066, 0.801, 0.4757], ["Sn", 0.9925, 0.8323, 0.6158], ["Sn", 0.3811, 0.7502, 0.1978], ["O", 0.7492, 0.6259, 0.1146], ["Sn", 0.7955, 0.942, 0.8621], ["O", 0.8466, 0.4718, 0.2806], ["O", 0.7306, 0.3676, 0.0823], ["Lu", 0.1062, 0.0644, 0.8873], ["Sn", 0.2954, 0.9343, 0.6878], ["Sn", 0.9095, 0.5551, 0.1396], ["O", 0.6987, 0.0745, 0.9113], ["O", 0.0768, 0.4957, 0.2111], ["O", 0.3366, 0.9186, 0.1436], ["O", 0.9072, 0.5136, 0.5351], ["Lu", 0.7508, 0.6279, 0.9202], ["O", 0.8554, 0.0304, 0.2913], ["O", 0.3402, 0.3098, 0.6246], ["O", 0.058, 0.1465, 0.7151], ["Sn", 0.9193, 0.0853, 0.6327], ["O", 0.51, 0.1416, 0.7597], ["Lu", 0.3953, 0.4264, 0.2538], ["O", 0.9313, 0.0267, 0.9409], ["O", 0.9428, 0.6812, 0.2537], ["Lu", 0.1801, 0.2268, 0.5916], ["O", 0.9261, 0.5852, 0.9726], ["O", 0.165, 0.6072, 0.8714], ["O", 0.0166, 0.4333, 0.7063], ["Sn", 0.5564, 0.5329, 0.7535], ["Sn", 0.287, 0.2723, 0.0145], ["Sn", 0.8273, 0.3111, 0.2145], ["Lu", 0.7651, 0.25, 0.9324], ["O", 0.1581, 0.9063, 0.9976], ["O", 0.6044, 0.157, 0.5145], ["O", 0.5687, 0.6891, 0.8239], ["O", 0.0414, 0.0282, 0.1747], ["Sn", 0.5697, 0.4005, 0.0548], ["O", 0.8603, 0.3685, 0.8402], ["O", 0.2277, 0.5549, 0.6474], ["Sn", 0.4785, 0.1311, 0.2051], ["Sn", 0.2842, 0.0091, 0.411], ["O", 0.9461, 0.3813, 0.0771], ["O", 0.3411, 0.7912, 0.7989], ["O", 0.4641, 0.9466, 0.653], ["O", 0.3917, 0.1392, 0.0427], ["Sn", 0.6425, 0.9148, 0.1797], ["Lu", 0.6117, 0.3341, 0.4897], ["O", 0.4048, 0.4737, 0.818], ["O", 0.733, 0.5544, 0.7331], ["O", 0.2724, 0.056, 0.5774], ["O", 0.9044, 0.9376, 0.721], ["O", 0.5166, 0.2914, 0.1982], ["Sn", 0.0129, 0.0836, 0.3586], ["O", 0.3693, 0.8596, 0.3819], ["Lu", 0.3064, 0.55, 0.9726], ["O", 0.0668, 0.6225, 0.4317], ["Sn", 0.8867, 0.0322, 0.1119], ["O", 0.5489, 0.7767, 0.1412], ["O", 0.6689, 0.9208, 0.7372], ["Sn", 0.8878, 0.6097, 0.3991], ["O", 0.8927, 0.1531, 0.4769], ["O", 0.3986, 0.4051, 0.0439], ["O", 0.8678, 0.759, 0.5115], ["O", 0.0036, 0.9709, 0.5208], ["O", 0.1292, 0.1939, 0.0195], ["Sn", 0.4365, 0.3043, 0.7684], ["O", 0.2859, 0.7826, 0.5882], ["O", 0.368, 0.1217, 0.3272], ["Sn", 0.3295, 0.881, 0.959], ["O", 0.2534, 0.3083, 0.1918], ["Sn", 0.6243, 0.0613, 0.6519], ["O", 0.3514, 0.7252, 0.023], ["O", 0.2804, 0.009, 0.8458], ["O", 0.1987, 0.7552, 0.2233], ["O", 0.4476, 0.3989, 0.4268], ["O", 0.7192, 0.2575, 0.3359], ["Sn", 0.2, 0.7009, 0.7353], ["Sn", 0.7346, 0.102, 0.4012], ["Sn", 0.1622, 0.9093, 0.1692], ["Sn", 0.5274, 0.0927, 0.9302], ["O", 0.7132, 0.6299, 0.4026], ["Lu", 0.0304, 0.4621, 0.8935], ["O", 0.4894, 0.9241, 0.9033], ["O", 0.9853, 0.2435, 0.2625], ["O", 0.5641, 0.0344, 0.0911], ["O", 0.31, 0.578, 0.1847], ["O", 0.5657, 0.7698, 0.5643], ["O", 0.766, 0.3387, 0.5667], ["Sn", 0.5289, 0.8259, 0.7499], ["Sn", 0.8391, 0.4308, 0.6807], ["O", 0.4839, 0.6828, 0.3286], ["O", 0.5719, 0.2654, 0.9331], ["Sn", 0.0904, 0.3287, 0.151], ["O", 0.6125, 0.4997, 0.9234], ["O", 0.7755, 0.1328, 0.709]]}, "run_times": ["r²SCAN and HSE06 on the channel's crystal in our DFT code (8 atoms): 8 s on 16 vCPUs (Intel Xeon).", "melt, quench and vibrations of the glass with PET-MAD, 6 runs (116 atoms): 1,547 to 3,059 s each on 4 vCPUs (AMD EPYC).", "r²SCAN relaxation of the glass in our DFT code, 6 runs (116 atoms): 256 to 1,118 s each on 16 vCPUs (AMD EPYC, Intel Xeon).", "levels of the glass in our DFT code, once with HSE06 and twice with dielectric-dependent PBE0, 6 runs (116 atoms): 497 to 1,240 s each on 16 vCPUs (AMD EPYC, Intel Xeon).", "melt and quench of the insulator on the channel with PET-MAD, 10 runs (267 atoms): 672 to 1,689 s each on 16 vCPUs (AMD EPYC, Intel Xeon).", "r²SCAN relaxation of the stack in our DFT code, 10 runs (363 atoms): 259 to 654 s each on 16 vCPUs (AMD EPYC, Intel Xeon)."]}